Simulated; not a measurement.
{"formula": "AgScGeS3", "space_group": "Pnma", "property": "spin–orbit splittings at the band edges", "method": {"name": "r²SCAN with spin–orbit coupling", "program": "dft", "known_error": "In our tests on 11 semiconductors with no atom heavier than tellurium, r²SCAN's split-off energies were typically 5% under the measured ones (in Carrier and Wei, arXiv:cond-mat/0403409), while its gaps are usually too narrow, and its spin splittings have had only one test against measurement (Sakano et al., arXiv:1205.3005)."}, "notes": ["The bands, and so the gap, were made self-consistent with spin–orbit coupling, with no atom moved.", "The crystal has an inversion, which with time reversal keeps every level twofold, so no band's spins are split.", "Coordinates of k are in the reciprocal axes of the conventional cell.", "The remaining notes are on the crystal's structure and ground state.", "r²SCAN puts Cu's and Ag's filled d levels too high, so such a compound's gap is typically 0.6 to 1.1 eV too narrow, and can close."], "structure": {"cell": {"a": 11.593, "b": 3.587, "c": 12.052}, "sites": [["Ag", "4c", 0.1802, 0.25, 0.0836], ["Sc", "4c", 0.487, 0.25, 0.8589], ["Ge", "4c", 0.331, 0.25, 0.3963], ["S", "4c", 0.007, 0.25, 0.1999], ["S", "4c", 0.2604, 0.25, 0.7948], ["S", "4c", 0.3906, 0.25, 0.05]], "relaxed_in": "r²SCAN", "starting_structure": "a calculated one from the Open Quantum Materials Database"}, "values": {"r²SCAN_gap_without_the_coupling_eV": 1.2, "r²SCAN_gap_with_the_coupling_eV": 1.2, "valence_top_at": "near k = (0.38, 0, 0)", "conduction_bottom_at": "Γ", "valence_spin_splitting_meV": 0, "valence_spin_splitting_coefficient_α_eV_Å": 0, "conduction_spin_splitting_meV": 0, "conduction_spin_splitting_coefficient_α_eV_Å": 0}, "ground_state": {"method": "r²SCAN", "program": "dft", "energy_above_hull_meV_per_atom": 83, "magnetic_order": "none"}, "notes_on_the_results": {"notes": ["Without the coupling, neither edge is a threefold level that lies clear of the other bands, so no split-off energy is given."]}, "run_times": {"this_property": ["r²SCAN+SOC single point with band energies (24 atoms, 16 k-points, with a search for the band edges over many further k-points): 26 s on 16 vCPUs (AMD EPYC)."]}}